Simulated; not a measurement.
{"formula": "SrCrF5", "space_group": "C2/c", "property": "Bader charges", "method": {"name": "r²SCAN+U (U = 1 eV on Cr), with Bader's analysis of the density", "program": "our DFT code", "known_error": "In our tests on over 100 crystals, our DFT code's and VASP's mean charges of an element differed by 0.01 e in the median, and by about 0.3 e at most, in perchlorates, where our DFT code's match a calculation with all the electrons."}, "notes": ["A Bader charge is not an oxidation state: in a salt it's usually smaller, and in an alloy it also counts how the atoms share the space.", "Our own script averages the atoms' charges, and gives any maximum of the density on a bond between two like atoms of a non-metal or metalloid to those atoms.", "The remaining notes are on the crystal's structure and ground state.", "In our tests on five chlorides and bromides, the gap in r²SCAN with a U was up to 1.5 eV too narrow. We have tested no fluoride, whose gap may be several eV too narrow.", "r²SCAN+U can choose the wrong magnetic order, or give one to a crystal that really has none."], "caution": "The crystal's structure or ground state is in some doubt; see the notes after the results.", "structure": {"cell": {"a": 9.304, "b": 6.719, "c": 7.722, "beta": 114.6}, "sites": [["Sr", "4e", 0, 0.4531, 0.25], ["Cr", "4a", 0, 0, 0], ["F", "4e", 0, 0.0628, 0.25], ["F", "8f", 0.0124, 0.282, 0.9723], ["F", "8f", 0.2209, 0.0203, 0.613]], "relaxed_in": "r²SCAN+U (U = 1 eV on Cr)", "starting_structure": "a calculated one from the Alexandria database"}, "values": {"mean_charges_e": {"Sr": 1.75, "Cr": 2.08, "F": -0.77}, "mean_basin_volumes_Å3": {"Sr": 16.8, "Cr": 7.6, "F": 16.5}}, "ground_state": {"method": "r²SCAN+U", "program": "our DFT code", "energy_above_hull_meV_per_atom": 25, "magnetic_order": "antiferromagnetic"}, "notes_on_the_results": {"notes": ["The basins leave out 2% of the cell, where the density is under 0.001 electrons per bohr³.", "The remaining notes are on the crystal's structure and ground state.", "The crystal lies 25 meV per atom above another structure of this formula, one built by analogy with a form of BaCrF₅, in space group P2_12_12_1.", "In rougher runs, whose k-points may differ, another magnetic order has nearly the lowest one's energy, and a gap in r²SCAN+U that is about 0.4 eV narrower."]}, "run_times": {"this_property": ["Our DFT code, r²SCAN+U single point with Bader charges (14 atoms, 196 k-points, spin-polarised): 35 s on 16 vCPUs (AMD EPYC)."]}}